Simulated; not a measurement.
{"formula": "Bi2OS2", "space_group": "P4/nmm", "property": "point defect", "of": {"defect": "interstitial O"}, "method": {"name": "r²SCAN+rVV10 supercell at one k-point, searched from several starting structures in PBEsol, relaxed in VASP, given its energies by single points in our DFT code, corrected for its size, and set against HSE06's band edges", "program": "VASP 6.6.1 for the supercells' structures, with our DFT code for their energies, our DFT code for the band edges and the permittivity, and pydefect 0.10.1 for the correction", "known_error": "This sort of defect wasn't checked systematically, but donors' levels deeper than 0.1 eV were 0.4 eV from measured ones on average, and anion vacancies' 0.6 eV; formation energies were 0.5 eV off for Schottky and Frenkel pairs, nearly all in halides, and a like calculation of neutral oxygen vacancies was 0.8 eV off. All those tests but the oxygen vacancies' had VASP's energies for the supercells, and not our DFT code's. The cells weren't relaxed again in our DFT code, which would usually change the energies only slightly. A capture's relaxation and emission peak are more sensitive to that."}, "notes": ["Charges from +4 to −2 were calculated, in a supercell of 80 atoms whose images lie 11.2 Å apart. There, at one mean-value k-point, away from Γ, VASP relaxed 25 defect structures with PBEsol, and then, with r²SCAN+rVV10, the best at each charge that the defect held. A relaxation stops, often at its first step in the second functional, once it is predicted to gain under 4 meV more in the first or 8 meV in the second, and that gain is counted. One that runs out of steps may have up to 50 meV left. The size correction (after Kumagai and Oba) uses a static permittivity of 27 to over 200 by axis.", "O₂ is taken as no richer than at 1000 K and 1 bar, and all else is at 0 K.", "Each charge's spin was chosen in PBEsol, at a k-point that splits degenerate levels, so a higher one may be the true one. Only its likeliest places were calculated, so a lower one may have been missed. Only the nearest neighbours are listed, so longer bonds may be left out.", "The remaining notes are on the crystal's structure and ground state.", "The ground state's two gaps alone don't show whether spin–orbit coupling has inverted the bands.", "Without spin–orbit coupling, the gap in r²SCAN+rVV10 of a compound of Pb, Bi or Po can be far wider than the real one, as it is in PbTe and Bi₂Te₃.", "With spin–orbit coupling a gap in r²SCAN+rVV10 is usually too narrow, unless the bands are inverted, so it needn't be nearer the real one than the gap without."], "values": {"host_band_gap_eV": 1.28, "stable_charges": [4, 0, -2], "transition_levels": [{"charges": "+4/0", "above_valence_band_eV": 0.38, "below_conduction_band_eV": 0.9}, {"charges": "0/-2", "above_valence_band_eV": 0.97, "below_conduction_band_eV": 0.32}], "formation_energy_with_fermi_level_at_valence_band_top_eV": {"+4": 0.18, "+3": 0.82, "+2": 1.79, "+1": 1.74, "0": 1.69, "-2": 3.63}, "formation_energy_with_fermi_level_in_mid_gap_eV": 1.69, "growth_for_these_energies": {"favours_the_defect": "most", "chemical_potentials_from_elements_at_0_K_eV": {"O": -2.08}, "in_equilibrium_with": ["solid Bi₂S₃ from the Materials Project", "solid Bi₂O₂(SO₄) from OQMD"]}, "opposite_growth": {"chemical_potentials_from_elements_at_0_K_eV": {"O": -2.43}, "in_equilibrium_with": ["elemental Bi", "solid Bi₂S₃ from the Materials Project"], "adds_to_formation_energy_eV": 0.34}, "capture_of_a_carrier": {"charge_before": 4, "captures": "electron", "zero_phonon_line_eV": 0.64, "relaxation_energy_eV": 0.65, "mean_phonon_energy_meV": 28, "huang_rhys_factor": 22.9, "classical_barrier_to_nonradiative_capture_eV": 0.0, "emission_peak_if_radiative_eV": null, "emission_width_at_300_K_eV": null}}, "structure": {"origin_choice": 2, "cell": {"a": 3.948, "c": 13.913}, "sites": [["Bi", "2c", 0.25, 0.25, 0.0898], ["Bi", "2c", 0.25, 0.25, 0.6331], ["O", "2a", 0.75, 0.25, 0], ["S", "2c", 0.25, 0.25, 0.3924], ["S", "2c", 0.25, 0.25, 0.8129]], "relaxed_in": "r²SCAN+rVV10", "starting_structure": "a calculated one from the Materials Project"}, "ground_state": {"method": "r²SCAN+rVV10", "program": "our DFT code", "energy_above_hull_meV_per_atom": 0, "magnetic_order": "none"}, "notes_on_the_results": {"notes": ["Aligned by the mean electrostatic potential, HSE06's valence-band top lies 0.19 eV below r²SCAN+rVV10's, and its conduction-band bottom 0.02 eV above r²SCAN+rVV10's, whose gap is 1.08 eV with the supercell's settings. These values leave out spin–orbit coupling, which narrows the ground state's gap by 0.59 eV. Unless it is said below, a deep level stays put while those edges move, so its depth changes by that edge's shift.", "The formation energies and levels are from single points in our DFT code with r²SCAN+rVV10, at the same k-point, on the structures that VASP relaxed: the perfect cell's and the defect's at charges of +4, +3, +2, +1, 0, −1 and −2, and also as the trapped hole distorts it. The elements' energies are our DFT code's too, as the chemical potentials are. The structures, the spins, the orbitals that decide which states count and the relaxation that follows a capture are VASP's. So are r²SCAN's own gap and band edges above.", "The level (+4/0) takes more than one electron at once (negative U), and there the charge +3 lies 0.26 eV higher, +2 lies 0.85 eV higher and +1 lies 0.43 eV higher. The level (0/−2) takes more than one electron at once (negative U), and there the charge −1 lies 0.59 eV higher with its hole self-trapped (and its self-interaction taken out).", "At a charge of −2, it has 3 Bi at 2.16 to 2.47 Å, and one S atom has moved 0.8 Å away from it. At a charge of 0, it has 1 S at 1.66 Å, and one S atom has moved 1.0 Å away from it. At a charge of +4, it has 1 S at 1.52 Å, and one S atom has moved 2.4 Å off its site.", "From its element at 0 K, whatever else that would form, it costs 2.09 eV less.", "At a charge of +4 the defect can capture an electron from the conduction-band bottom, which frees 0.64 eV. The atoms then move, by 4.4 amu^½ Å in mass-weighted distance, and give 0.65 eV to phonons, which is more than that, so it gives off no light. Of that relaxation, 0.11 eV is the correction for the cell's size, mostly for the ions' polarisation beyond it. The motion and its forces are only those within the cell. By the forces that set off that motion, the phonons' mean energy is 28 meV, and so the Huang–Rhys factor is 23. The two states' parabolas cross 0.00 eV up, which is the classical barrier to capture without light. Any error in HSE06's gap passes into these energies. This capture is at the level (+4/+3), 0.64 eV above the valence-band top and 0.64 eV below the conduction-band bottom. That isn't among the levels above, since the state at a charge of +3 misses being stable by 0.26 eV where it comes nearest. In that state, with one unpaired electron and 48% of the atoms' spin on one S and one O, it has 1 S at 1.55 Å, and one S atom has moved 2.3 Å off its site. Stiff modes rule the phonons' mean energy, so the Huang–Rhys factor is a lower bound. In our tests in GaN, this method's emission peaks were 0.15 to 0.9 eV too low.", "With the Fermi level at the valence-band top, the formation energy is 3.25 eV at a charge of −1. By these runs that charge is never stable."]}, "run_times": {"this_property": ["Our DFT code, r²SCAN single point, 2 runs (10 atoms): 5 s (50 k-points) and 6 s (196 k-points) on 4 vCPUs.", "Our DFT code, r²SCAN single point with band energies, 7 runs (10 atoms): from 5 s (50 k-points, bands at 7 k-points) to 9 s (50 k-points, bands at 10 k-points) on 4 vCPUs, summing to 52 s.", "Our DFT code, HSE06 single point with band energies (10 atoms, 98 k-points, bands at 2 k-points): 31 s on 16 vCPUs (AMD EPYC).", "Our DFT code, r²SCAN DFPT Γ-point phonons, permittivity and Born charges with their ground state (10 atoms, 128 k-points, 672-point k-mesh for the field's response in a reduced basis): 4.5 min on 16 vCPUs (AMD EPYC).", "Our DFT code, r²SCAN DFPT Γ-point phonons with their ground state (10 atoms, 400 k-points): 4.0 min on 16 vCPUs (AMD EPYC).", "pydefect, finite-size charge corrections, 36 runs: 2 to 5 s each on 4 vCPUs, summing to 1.8 min.", "Our DFT code, r²SCAN+rVV10 single point, 6 runs (1 k-point): from 5.2 min to 11 min (both of those: 81 atoms, charged cell) on 4 vCPUs (Intel Xeon), summing to 43 min.", "Our DFT code, r²SCAN+rVV10 single point, 3 runs (81 atoms, 1 k-point, spin-polarised, charged cell): 2.2 to 3.1 min each on 16 vCPUs (Intel Xeon), summing to 8.3 min.", "Our DFT code, r²SCAN+rVV10 single point with band energies, 2 runs (10 atoms, 128 k-points): 25 s (bands at 4 k-points) and 41 s (bands at 18 k-points) on 4 vCPUs (Intel Xeon).", "Its runs, timed or not, include those on the perfect crystal, and any on an element, but not those behind its hull of competing phases."]}}